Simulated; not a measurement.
{"formula": "Hf2Ga3", "space_group": "P4/m", "property": "Bader charges", "method": {"name": "r²SCAN, with Bader's analysis of the density", "program": "our DFT code", "known_error": "In our tests on over 100 crystals, our DFT code's and VASP's mean charges of an element differed by 0.01 e in the median, and by about 0.3 e at most, in perchlorates, where our DFT code's match a calculation with all the electrons."}, "notes": ["Sites are numbered by element in the order of the structure's list, and are given only where an element's atoms differ by 0.05 e or more.", "A Bader charge is not an oxidation state: in a salt it's usually smaller, and in an alloy it also counts how the atoms share the space.", "Our own script averages the atoms' charges, and gives any maximum of the density on a bond between two like atoms of a non-metal or metalloid to those atoms.", "Electrons between the atoms, as in an electride, count as an atom's unless the density has a maximum there.", "The values leave out spin–orbit coupling."], "structure": {"cell": {"a": 6.551, "c": 4.119}, "sites": [["Hf", "4j", 0.1946, 0.367, 0], ["Ga", "1a", 0, 0, 0], ["Ga", "1d", 0.5, 0.5, 0.5], ["Ga", "4k", 0.1034, 0.6795, 0.5]], "relaxed_in": "r²SCAN", "starting_structure": "a calculated one from the Alexandria database"}, "values": {"mean_charges_e": {"Hf": 1.11, "Ga": -0.74}, "charges_of_unlike_sites_e": {"Ga1": -0.52, "Ga2": -0.79, "Ga3": -0.78}, "mean_basin_volumes_Å3": {"Hf": 15.8, "Ga": 19.0}}, "ground_state": {"method": "r²SCAN", "program": "our DFT code", "energy_above_hull_meV_per_atom": 67, "magnetic_order": "none"}, "notes_on_the_results": {"notes": ["The remaining notes are on the crystal's structure and ground state.", "The crystal lies 67 meV per atom above another structure of this formula, a measured one (COD 1522706) in space group Fdd2."]}, "run_times": {"this_property": ["Our DFT code, r²SCAN single point with Bader charges (10 atoms, 504 k-points): 63 s on 4 vCPUs (Intel Xeon)."]}}